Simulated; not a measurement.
{"formula": "CuAlTeS", "space_group": "Cc", "property": "infrared spectrum", "method": {"name": "r²SCAN, from the harmonic vibrations at Γ and the Born charges", "program": "dft", "known_error": "In our tests of r²SCAN on 200 measured infrared and Raman lines of 41 crystals, half of the frequencies were within 1.6% and nine in ten within 7%, soft ones worst, but no intensity was compared with a measurement."}, "notes": ["By symmetry, the optical modes are 10A′ + 11A″, seen in both Raman and infrared spectra.", "Only a few kinds of bond are examined in naming a mode's motion, so it may also stretch others.", "The lines are at their harmonic, transverse frequencies. Stability away from Γ wasn't calculated. Intensities are areas, averaged over directions and for a mole of the formula as it's written. A relative one has the largest as 100. Brackets give the direction of the field that is absorbed. Only the main shares of the kinetic energy are given.", "The values leave out spin–orbit coupling.", "The remaining notes are on the crystal's structure and ground state.", "r²SCAN puts Cu's and Ag's filled d levels too high, so such a compound's gap is typically 0.6 to 1.1 eV too narrow, and can close."], "structure": {"cell": {"a": 8.003, "b": 8.001, "c": 6.83, "beta": 124.73}, "sites": [["Cu", "4a", 0, 0.1511, 0], ["Al", "4a", 0.0449, 0.3941, 0.4986], ["Te", "4a", 0.148, 0.121, 0.7497], ["S", "4a", 0.15, 0.3788, 0.249]], "relaxed_in": "r²SCAN", "starting_structure": "a calculated one from the Open Quantum Materials Database"}, "values": {"infrared_active_lines": 21, "strongest_line_cm-1": 413, "its_intensity_km_per_mol": 399, "total_intensity_km_per_mol": 1224, "highest_polar_longitudinal_frequency_cm-1": 450, "lines": [{"frequency_cm-1": 72, "symmetry": "A″ (∥ b)", "relative_intensity": 0, "raman_active": true, "kinetic_energy": "Cu 54%, Te 38%"}, {"frequency_cm-1": 73, "symmetry": "A′ (⊥ b)", "relative_intensity": 0, "raman_active": true, "kinetic_energy": "Cu 58%, Te 31%"}, {"frequency_cm-1": 95, "symmetry": "A′ (⊥ b)", "relative_intensity": 0, "raman_active": true, "kinetic_energy": "Cu 48%, Te 40%"}, {"frequency_cm-1": 98, "symmetry": "A″ (∥ b)", "relative_intensity": 0, "raman_active": true, "kinetic_energy": "Cu 54%, Te 32%"}, {"frequency_cm-1": 109, "symmetry": "A″ (∥ b)", "relative_intensity": 0, "raman_active": true, "kinetic_energy": "Cu 45%, Te 40%"}, {"frequency_cm-1": 124, "symmetry": "A′ (⊥ b)", "relative_intensity": 0, "raman_active": true, "kinetic_energy": "Al 33%, Cu 32%, S 31%"}, {"frequency_cm-1": 144, "symmetry": "A″ (∥ b)", "relative_intensity": 0, "raman_active": true, "kinetic_energy": "Cu 59%, Te 38%"}, {"frequency_cm-1": 146, "symmetry": "A′ (⊥ b)", "relative_intensity": 0, "raman_active": true, "kinetic_energy": "Cu 53%, Te 41%"}, {"frequency_cm-1": 159, "symmetry": "A″ (∥ b)", "relative_intensity": 1, "raman_active": true, "kinetic_energy": "Te 61%, Cu 38%"}, {"frequency_cm-1": 162, "symmetry": "A′ (⊥ b)", "relative_intensity": 3, "raman_active": true, "kinetic_energy": "Te 49%, Cu 39%"}, {"frequency_cm-1": 218, "symmetry": "A″ (∥ b)", "relative_intensity": 0, "raman_active": true, "kinetic_energy": "S 46%, Al 23%, Cu 20%", "motion": "stretches Cu–S"}, {"frequency_cm-1": 233, "symmetry": "A′ (⊥ b)", "relative_intensity": 0, "raman_active": true, "kinetic_energy": "S 61%, Al 22%"}, {"frequency_cm-1": 243, "symmetry": "A″ (∥ b)", "relative_intensity": 0, "raman_active": true, "kinetic_energy": "S 54%, Al 30%"}, {"frequency_cm-1": 263, "symmetry": "A′ (⊥ b)", "relative_intensity": 11, "raman_active": true, "kinetic_energy": "S 81%, Cu 16%", "motion": "stretches Cu–S"}, {"frequency_cm-1": 267, "symmetry": "A″ (∥ b)", "relative_intensity": 7, "raman_active": true, "kinetic_energy": "S 80%", "motion": "stretches Cu–S"}, {"frequency_cm-1": 300, "symmetry": "A′ (⊥ b)", "relative_intensity": 50, "raman_active": true, "kinetic_energy": "Al 83%, Te 16%"}, {"frequency_cm-1": 326, "symmetry": "A″ (∥ b)", "relative_intensity": 14, "raman_active": true, "kinetic_energy": "Al 89%"}, {"frequency_cm-1": 369, "symmetry": "A′ (⊥ b)", "relative_intensity": 39, "raman_active": true, "kinetic_energy": "Al 66%, S 33%", "motion": "stretches Al–S"}, {"frequency_cm-1": 377, "symmetry": "A″ (∥ b)", "relative_intensity": 53, "raman_active": true, "kinetic_energy": "S 55%, Al 44%", "motion": "stretches Al–S"}, {"frequency_cm-1": 412, "symmetry": "A″ (∥ b)", "relative_intensity": 26, "raman_active": true, "kinetic_energy": "Al 67%, S 33%", "motion": "stretches Al–S"}, {"frequency_cm-1": 413, "symmetry": "A′ (⊥ b)", "relative_intensity": 100, "raman_active": true, "kinetic_energy": "S 50%, Al 50%", "motion": "stretches Al–S"}]}, "ground_state": {"method": "r²SCAN", "program": "dft", "energy_above_hull_meV_per_atom": 45, "magnetic_order": "none"}, "notes_on_the_results": {"notes": ["The Born charges, as means over directions and each element's atoms, are 0.73 for Cu, 2.62 for Al, −1.32 for Te and −2.03 for S. A line's dipole needn't follow from the mean Born charges, since their principal values run from −1.86 to −0.83 for Te and from −2.82 to −1.39 for S."]}, "run_times": {"this_property": ["r²SCAN DFPT Γ-point phonons, permittivity and Born charges with their ground state (8 atoms, 80 k-points, 288-point k-mesh for the density and further k-points of its own for the field's response): 86 s on 16 vCPUs (AMD EPYC)."]}}